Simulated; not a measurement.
{"formula": "Mg3Pt12In", "space_group": "P4/mmm", "property": "orbital make-up of the electronic states", "method": {"name": "r²SCAN, with Löwdin's projections of the states", "program": "our DFT code", "known_error": "In our tests on 61 crystals, our DFT code and VASP agreed within 0.05 eV on a centre and 1 point on a share nine times in ten, but another choice of orbitals often changes a share by 10 to 60% of itself, and typically moves a centre by 0.1 eV, or by 0.3 for an early metal's d and 0.7 for a metal's p."}, "notes": ["Our DFT code projects the states on free atoms' orbitals, made orthogonal by Löwdin's method, and our own script averages over energy, so counts and shares are approximate.", "A shell's centre is the mean energy of the middle 80% of its filled states, over all its element's atoms, and its marks are the means around their 10% and 90% points. Its count includes its share of the bonds, so a formally empty shell has one too.", "Energies are from the Fermi level, and states are counted down to −12 eV, or −17 for In 5s and In 5p. A shell may have gaps between its marks, so its centre is a mean and needn't be a level. Weight in a distant band can pull a mark far out, and the centre too.", "Densities of states are of both spins, and are converged to about 5%, except beside narrow peaks and in dips. Those at the Fermi level are averaged over about 0.1 eV, so beside a steep edge they take in its tail.", "The rest of the states lies in shells that aren't named, such as most elements' outer s, or in no orbital, as between the atoms. Most metals' empty p shells aren't projected on, so their neighbours' counts and shares take in part of that weight.", "These states are calculated without spin–orbit coupling, which would split In 5p and Pt 5d."], "structure": {"cell": {"a": 3.948, "c": 15.825}, "sites": [["Mg", "1a", 0, 0, 0], ["Mg", "2g", 0, 0, 0.2472], ["Pt", "1c", 0.5, 0.5, 0], ["Pt", "1d", 0.5, 0.5, 0.5], ["Pt", "2h", 0.5, 0.5, 0.2468], ["Pt", "4i", 0, 0.5, 0.1235], ["Pt", "4i", 0, 0.5, 0.3699], ["In", "1b", 0, 0, 0.5]], "relaxed_in": "r²SCAN", "starting_structure": "a calculated one from the Alexandria database"}, "values": {"filled_shells": {"Pt 5d": {"electrons_per_atom": 9.0, "centre_eV": -3.27, "lower_mark_eV": -5.6, "upper_mark_eV": -1.1}, "In 5s": {"electrons_per_atom": 1.2, "centre_eV": -6.27, "lower_mark_eV": -9.3, "upper_mark_eV": -0.5}, "In 5p": {"electrons_per_atom": 2.1, "centre_eV": -4.73, "lower_mark_eV": -7.7, "upper_mark_eV": -1.3}}, "states_at_the_fermi_level_per_eV_per_atom": 0.86, "mean_states_per_eV_per_atom_in_ranges_from_the_fermi_level": {"−1.5 to 0 eV": 0.89, "−0.3 to 0 eV": 0.83, "0 to 0.3 eV": 0.75, "0 to 1.5 eV": 0.32}, "shares_at_the_fermi_level_percent": {"Pt 5d": 79, "In 5s": 1, "In 5p": 1, "the rest": 19}, "states_at_the_fermi_level_per_eV_per_atom_of_its_element": {"Pt 5d": 0.9, "In 5s": 0.16, "In 5p": 0.13}}, "ground_state": {"method": "r²SCAN", "program": "our DFT code", "energy_above_hull_meV_per_atom": 2, "magnetic_order": "none"}, "notes_on_the_results": {"notes": ["Within 1.5 eV of the Fermi level the density of states, per eV and atom and averaged over about 0.1 eV, is highest (1.75) at the lower end of that range. Within 1.5 eV of the Fermi level it is lowest (0.093) at the upper end of that range."]}, "run_times": {"this_property": ["Our DFT code, r²SCAN single point with density of states (16 atoms, 243 k-points, 1,445-point k-mesh for the density of states): 48 s on 16 vCPUs (Intel Xeon)."]}}